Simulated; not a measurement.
{"formula": "BaP4O11", "space_group": "P2_1/c", "property": "phonon spectrum", "method": {"name": "harmonic phonons by finite displacements in r²SCAN", "program": "The DFT code for the forces and phonopy 4.13 for the interpolation, with our own scripts for the force constants and sums", "known_error": "In our tests of r²SCAN on insulators without moments, the highest optical frequency at Γ, without any longitudinal shift, was typically 1.3% from the measured one (91 crystals) and the entropy at 298 K 1.2% (62), with nine in ten within about 6 and 4%, but one soft polar mode was 30% too low."}, "notes": ["The force constants are from frozen waves at 8 distinct wavevectors, on a superlattice that is at least 18 Å across.", "The LO–TO splitting is from Born charges and ε∞ found by perturbation theory with r²SCAN.", "The optical frequencies at Γ are without the shift of the longitudinal modes.", "The sums over the modes are given whether or not the crystal survives to each temperature, and leave out anharmonicity and thermal expansion.", "An instability between the calculated wavevectors could be missed, as could a weak one to a uniform strain.", "The Debye temperature is that of a Debye spectrum with the same mean frequency, and can lie far from the usual one, which rests on the sound waves.", "The dispersion's lines are in the reciprocal axes of the conventional cell, and run from Γ up to the wave that doubles the primitive cell. A point with * is interpolated, which is least sure for the lowest branches, and can make a real mode imaginary. At ζ = 0 the longitudinal modes have their shift for that direction. Only the lowest and the highest modes are listed, and … stands for the rest.", "Wavevectors q are in the reciprocal axes of the conventional cell.", "The remaining notes are on the crystal's structure and ground state.", "The gap in r²SCAN is typically 20 to 30% too narrow, by our tests."], "caution": "Some of these results are doubtful; see the notes after them.", "structure": {"cell": {"a": 9.377, "b": 12.836, "c": 13.034, "beta": 133.67}, "sites": [["Ba", "4e", 0.0379, 0.0178, 0.2688], ["P", "4e", 0.3391, 0.2119, 0.9199], ["P", "4e", 0.3831, 0.6657, 0.6108], ["P", "4e", 0.3882, 0.6676, 0.2748], ["P", "4e", 0.4964, 0.0008, 0.6922], ["O", "4e", 0.1919, 0.2042, 0.3435], ["O", "4e", 0.2141, 0.6108, 0.4842], ["O", "4e", 0.2225, 0.6141, 0.2401], ["O", "4e", 0.306, 0.5187, 0.0467], ["O", "4e", 0.287, 0.1005, 0.8943], ["O", "4e", 0.3104, 0.7495, 0.6557], ["O", "4e", 0.3173, 0.5217, 0.7697], ["O", "4e", 0.4585, 0.0963, 0.7552], ["O", "4e", 0.4814, 0.2373, 0.089], ["O", "4e", 0.4592, 0.0967, 0.2071], ["O", "4e", 0.5057, 0.7352, 0.5966]], "relaxed_in": "r²SCAN", "starting_structure": "a calculated one from the Materials Project"}, "values": {"has_imaginary_modes": null, "highest_frequency_cm-1": 1381, "optical_frequencies_at_gamma_cm-1": [16, 31, 36, 42, 42, 45, 45, 46, 48, 49, 52, 58, 62, 70, 78, 79, 81, 84, 90, 90, 92, 93, 93, 94, 98, 102, 103, 104, 105, 111, 111, 119, 120, 124, 128, 133, 134, 137, 138, 140, 142, 147, 155, 157, 163, 178, 179, 187, 198, 204, 205, 216, 219, 221, 228, 231, 240, 243, 246, 258, 258, 261, 261, 265, 271, 284, 286, 291, 301, 304, 309, 309, 315, 326, 332, 334, 334, 341, 354, 362, 362, 369, 373, 375, 377, 377, 392, 394, 395, 398, 407, 409, 418, 420, 425, 433, 434, 443, 453, 456, 457, 463, 467, 473, 481, 487, 493, 494, 504, 504, 512, 512, 521, 535, 539, 539, 540, 545, 549, 555, 555, 567, 571, 571, 577, 636, 641, 666, 672, 680, 687, 696, 712, 716, 717, 718, 728, 729, 734, 748, 758, 774, 779, 788, 796, 918, 922, 926, 931, 937, 973, 975, 997, 1002, 1010, 1017, 1038, 1043, 1044, 1071, 1075, 1084, 1091, 1094, 1098, 1140, 1143, 1150, 1154, 1155, 1155, 1162, 1168, 1303, 1306, 1317, 1319, 1325, 1326, 1326, 1327, 1329, 1331, 1332, 1336, 1338, 1345, 1360, 1375], "highest_longitudinal_frequency_at_gamma_cm-1": 1380, "frequencies_at_zone_boundary_cm-1": {"q = (1/2, 0, 0)": [18, 28, 30, 32, 38, 42, 42, 48, 50, 51, 54, 59, 64, 64, 66, 70, 72, 73, 73, 74, 80, 80, 82, 83, 89, 90, 96, 96, 98, 100, 102, 107, 109, 114, 121, 123, 126, 126, 130, 132, 137, 139, 142, 143, 147, 157, 158, 162, 180, 186, 194, 200, 202, 215, 216, 218, 223, 226, 232, 241, 241, 244, 255, 261, 261, 263, 267, 273, 284, 285, 292, 302, 305, 309, 310, 317, 325, 330, 336, 337, 341, 354, 361, 361, 368, 372, 375, 377, 379, 392, 394, 395, 397, 408, 409, 416, 419, 424, 433, 436, 444, 452, 457, 458, 462, 463, 466, 482, 488, 492, 498, 504, 512, 513, 514, 525, 536, 539, 540, 546, 551, 552, 554, 556, 566, 571, 571, 577, 638, 641, 668, 670, 681, 687, 695, 712, 715, 717, 718, 728, 730, 732, 748, 757, 775, 778, 791, 793, 918, 922, 926, 931, 937, 962, 982, 986, 1005, 1012, 1022, 1041, 1047, 1076, 1080, 1084, 1087, 1091, 1092, 1096, 1142, 1149, 1150, 1156, 1159, 1160, 1168, 1170, 1303, 1306, 1312, 1319, 1322, 1323, 1324, 1327, 1327, 1328, 1333, 1335, 1338, 1367, 1375, 1381], "q = (0, 1/2, 0)": [28, 28, 30, 30, 32, 32, 38, 38, 44, 44, 52, 52, 54, 54, 66, 66, 73, 73, 78, 78, 81, 81, 85, 85, 90, 90, 93, 93, 103, 103, 108, 108, 111, 111, 118, 118, 131, 131, 136, 136, 140, 140, 142, 142, 150, 150, 160, 160, 181, 181, 184, 184, 204, 204, 213, 213, 224, 224, 243, 243, 248, 248, 251, 251, 265, 265, 271, 271, 288, 288, 295, 295, 301, 301, 322, 322, 331, 331, 336, 336, 346, 346, 351, 351, 370, 370, 374, 374, 385, 385, 396, 396, 403, 403, 415, 415, 429, 429, 431, 431, 456, 456, 456, 456, 477, 477, 483, 483, 485, 485, 496, 496, 507, 507, 518, 518, 539, 539, 540, 540, 549, 549, 561, 561, 564, 564, 582, 582, 647, 647, 651, 651, 695, 695, 708, 708, 715, 715, 722, 722, 737, 737, 746, 746, 783, 783, 789, 789, 922, 922, 934, 934, 975, 975, 989, 989, 1000, 1000, 1033, 1033, 1042, 1042, 1073, 1073, 1087, 1087, 1100, 1100, 1145, 1145, 1148, 1148, 1155, 1155, 1165, 1165, 1304, 1304, 1321, 1321, 1321, 1321, 1328, 1328, 1330, 1330, 1334, 1334, 1353, 1353, 1375, 1375], "q = (1/2, 1/2, 0)": [28, 28, 35, 35, 40, 40, 43, 43, 50, 50, 59, 59, 62, 62, 67, 67, 76, 76, 78, 78, 84, 84, 87, 87, 89, 89, 92, 92, 97, 97, 107, 107, 111, 111, 114, 114, 125, 125, 131, 131, 137, 137, 142, 142, 153, 153, 159, 159, 187, 187, 190, 190, 204, 204, 215, 215, 221, 221, 242, 242, 252, 252, 254, 254, 263, 263, 271, 271, 288, 288, 295, 295, 302, 302, 323, 323, 331, 331, 335, 335, 346, 346, 352, 352, 369, 369, 374, 374, 382, 382, 396, 396, 404, 404, 414, 414, 429, 429, 430, 430, 453, 453, 456, 456, 463, 463, 480, 480, 486, 486, 502, 502, 508, 508, 518, 518, 538, 538, 544, 544, 554, 554, 559, 559, 564, 564, 577, 577, 650, 650, 650, 650, 687, 687, 708, 708, 715, 715, 724, 724, 737, 737, 744, 744, 784, 784, 786, 786, 922, 922, 934, 934, 943, 943, 994, 994, 996, 996, 1044, 1044, 1053, 1053, 1083, 1083, 1088, 1088, 1094, 1094, 1146, 1146, 1157, 1157, 1158, 1158, 1164, 1164, 1304, 1304, 1314, 1314, 1321, 1321, 1323, 1323, 1330, 1330, 1336, 1336, 1354, 1354, 1379, 1379], "q = (1/2, 0, 1/2)": [29, 29, 35, 35, 37, 37, 41, 41, 43, 43, 49, 49, 61, 61, 68, 68, 72, 72, 79, 79, 82, 82, 86, 86, 91, 91, 96, 96, 99, 99, 104, 104, 116, 116, 117, 117, 128, 128, 130, 130, 137, 137, 140, 140, 154, 154, 161, 161, 185, 185, 187, 187, 204, 204, 226, 226, 227, 227, 235, 235, 236, 236, 260, 260, 262, 262, 268, 268, 285, 285, 306, 306, 307, 307, 314, 314, 328, 328, 334, 334, 338, 338, 363, 363, 373, 373, 374, 374, 380, 380, 399, 399, 406, 406, 414, 414, 436, 436, 436, 436, 440, 440, 448, 448, 462, 462, 475, 475, 489, 489, 508, 508, 518, 518, 520, 520, 535, 535, 544, 544, 551, 551, 555, 555, 563, 563, 576, 576, 639, 639, 668, 668, 687, 687, 697, 697, 720, 720, 724, 724, 733, 733, 752, 752, 777, 777, 793, 793, 920, 920, 933, 933, 956, 956, 988, 988, 1006, 1006, 1024, 1024, 1065, 1065, 1072, 1072, 1087, 1087, 1097, 1097, 1143, 1143, 1153, 1153, 1158, 1158, 1168, 1168, 1308, 1308, 1312, 1312, 1321, 1321, 1327, 1327, 1332, 1332, 1336, 1336, 1356, 1356, 1370, 1370], "q = (0, 0, 1/2)": [31, 31, 35, 35, 36, 36, 39, 39, 48, 48, 51, 51, 60, 60, 68, 68, 73, 73, 78, 78, 80, 80, 85, 85, 90, 90, 94, 94, 100, 100, 105, 105, 116, 116, 118, 118, 128, 128, 130, 130, 138, 138, 139, 139, 154, 154, 161, 161, 185, 185, 186, 186, 204, 204, 226, 226, 227, 227, 235, 235, 236, 236, 259, 259, 262, 262, 268, 268, 285, 285, 306, 306, 308, 308, 315, 315, 328, 328, 334, 334, 338, 338, 363, 363, 373, 373, 375, 375, 380, 380, 399, 399, 406, 406, 414, 414, 436, 436, 436, 436, 439, 439, 448, 448, 462, 462, 476, 476, 489, 489, 509, 509, 517, 517, 521, 521, 535, 535, 544, 544, 552, 552, 556, 556, 562, 562, 576, 576, 639, 639, 668, 668, 687, 687, 697, 697, 721, 721, 724, 724, 733, 733, 752, 752, 776, 776, 793, 793, 920, 920, 933, 933, 956, 956, 988, 988, 1006, 1006, 1026, 1026, 1065, 1065, 1071, 1071, 1087, 1087, 1097, 1097, 1143, 1143, 1154, 1154, 1158, 1158, 1169, 1169, 1309, 1309, 1312, 1312, 1322, 1322, 1327, 1327, 1332, 1332, 1336, 1336, 1355, 1355, 1370, 1370], "q = (1/2, 1/2, 1/2)": [33, 33, 34, 34, 38, 38, 41, 41, 52, 52, 57, 57, 59, 59, 62, 62, 76, 76, 76, 76, 81, 81, 84, 84, 89, 89, 96, 96, 99, 99, 105, 105, 114, 114, 116, 116, 130, 130, 132, 132, 136, 136, 139, 139, 153, 153, 159, 159, 179, 179, 192, 192, 204, 204, 209, 209, 231, 231, 234, 234, 249, 249, 258, 258, 266, 266, 266, 266, 289, 289, 295, 295, 316, 316, 322, 322, 326, 326, 333, 333, 345, 345, 345, 345, 368, 368, 373, 373, 386, 386, 402, 402, 408, 408, 409, 409, 432, 432, 439, 439, 448, 448, 455, 455, 464, 464, 465, 465, 491, 491, 506, 506, 516, 516, 517, 517, 540, 540, 542, 542, 551, 551, 557, 557, 568, 568, 573, 573, 648, 648, 651, 651, 694, 694, 696, 696, 723, 723, 723, 723, 740, 740, 741, 741, 785, 785, 787, 787, 922, 922, 933, 933, 959, 959, 989, 989, 1008, 1008, 1020, 1020, 1066, 1066, 1069, 1069, 1089, 1089, 1096, 1096, 1148, 1148, 1150, 1150, 1158, 1158, 1165, 1165, 1309, 1309, 1310, 1310, 1322, 1322, 1330, 1330, 1331, 1331, 1332, 1332, 1360, 1360, 1369, 1369], "q = (0, 1/2, 1/2)": [33, 33, 34, 34, 38, 38, 43, 43, 54, 54, 57, 57, 61, 61, 63, 63, 76, 76, 76, 76, 80, 80, 82, 82, 88, 88, 95, 95, 100, 100, 106, 106, 114, 114, 118, 118, 130, 130, 132, 132, 136, 136, 139, 139, 153, 153, 159, 159, 178, 178, 192, 192, 204, 204, 209, 209, 231, 231, 234, 234, 249, 249, 257, 257, 266, 266, 267, 267, 289, 289, 296, 296, 315, 315, 322, 322, 326, 326, 333, 333, 345, 345, 345, 345, 368, 368, 373, 373, 386, 386, 402, 402, 408, 408, 408, 408, 432, 432, 439, 439, 448, 448, 455, 455, 464, 464, 466, 466, 491, 491, 507, 507, 515, 515, 517, 517, 540, 540, 541, 541, 552, 552, 558, 558, 567, 567, 573, 573, 648, 648, 651, 651, 694, 694, 696, 696, 723, 723, 723, 723, 740, 740, 741, 741, 785, 785, 787, 787, 922, 922, 933, 933, 959, 959, 990, 990, 1010, 1010, 1021, 1021, 1064, 1064, 1069, 1069, 1090, 1090, 1095, 1095, 1148, 1148, 1150, 1150, 1158, 1158, 1165, 1165, 1309, 1309, 1310, 1310, 1322, 1322, 1330, 1330, 1331, 1331, 1332, 1332, 1359, 1359, 1369, 1369]}, "dispersion_cm-1": {"(ζ, 0, 0)": {"ζ = 0": [0, 0, 0, 16, 31, 36, 42, 42, 45, 45, 46, 48, 49, 52, 58, 62, 71, 78, "…", 1338, 1345, 1360, 1375, 1380], "ζ = 1/4*": [14, 27, 31, 33, 37, 39, 40, 44, 47, 48, 50, 51, 55, 58, 58, "…", 1336, 1339, 1363, 1375, 1381], "ζ = 1/2": [18, 28, 30, 32, 38, 42, 42, 48, 50, 51, 54, 59, 63, 64, 66, 70, "…", 1335, 1338, 1367, 1375, 1381]}, "(0, ζ, 0)": {"ζ = 0": [0, 0, 0, 16, 31, 36, 42, 42, 45, 45, 47, 48, 49, 52, 58, 62, 71, 78, "…", 1337, 1338, 1360, 1374, 1375], "ζ = 1/4*": [16, 17, 22, 23, 32, 37, 40, 42, 44, 46, 48, 51, 51, 55, 58, "…", 1337, 1345, 1358, 1374, 1375], "ζ = 1/2": [28, 28, 29, 29, 32, 32, 38, 38, 44, 44, 52, 52, 54, 54, 66, 66, 73, 73, 78, 78, 81, 81, 85, 85, 90, 90, 93, 93, 103, 103, "…", 1328, 1328, 1330, 1330, 1334, 1334, 1353, 1353, 1375, 1375]}, "(0, 0, ζ)": {"ζ = 0": [0, 0, 0, 16, 31, 36, 42, 42, 45, 46, 46, 48, 50, 52, 58, 62, 71, "…", 1338, 1345, 1358, 1361, 1375], "ζ = 1/4*": [19, 21, 25, 32, 39, 39, 41, 44, 44, 47, 48, 50, 53, 59, 59, 61, "…", 1337, 1350, 1357, 1364, 1374], "ζ = 1/2": [31, 31, 35, 35, 35, 35, 39, 39, 48, 48, 51, 51, 60, 60, 68, 68, 73, 73, 78, 78, 80, 80, 85, 85, 90, 90, 93, 93, 100, 100, "…", 1327, 1327, 1332, 1332, 1336, 1336, 1355, 1355, 1370, 1370]}}, "density_of_states": {"bin_width_cm-1": 100, "percent_of_modes": [15, 12, 10, 11, 10, 9, 4, 7, 0, 4, 6, 4, 0, 8]}, "mean_frequency_cm-1": 521, "mean_frequency_by_element_cm-1": {"Ba": 99, "P": 632, "O": 520}, "debye_temperature_of_the_mean_frequency_K": 1000, "widest_gap_cm-1": 133, "branch_groups": [{"branches": 48, "range_cm-1": [0, 166], "kinetic_energy_percent": {"O": 59, "Ba": 24, "P": 18}}, {"branches": 20, "range_cm-1": [178, 273], "kinetic_energy_percent": {"O": 85, "P": 13}}, {"branches": 60, "range_cm-1": [283, 584], "kinetic_energy_percent": {"O": 76, "P": 24}}, {"branches": 4, "range_cm-1": [636, 672], "kinetic_energy_percent": {"O": 60, "P": 40}}, {"branches": 12, "range_cm-1": [680, 761], "kinetic_energy_percent": {"O": 50, "P": 50}}, {"branches": 4, "range_cm-1": [774, 796], "kinetic_energy_percent": {"P": 61, "O": 39}}, {"branches": 20, "range_cm-1": [918, 1107], "kinetic_energy_percent": {"O": 80, "P": 20}}, {"branches": 8, "range_cm-1": [1140, 1170], "kinetic_energy_percent": {"O": 77, "P": 23}}, {"branches": 16, "range_cm-1": [1303, 1381], "kinetic_energy_percent": {"O": 57, "P": 43}}], "zero_point_energy_meV_per_atom": 97.0, "vibrational_free_energy_meV_per_atom": {"50 K": 96, "100 K": 94, "200 K": 84, "298 K": 67, "600 K": -13, "1000 K": -170}, "vibrational_entropy_J_per_K_mol_atoms": {"50 K": 2.7, "100 K": 6.5, "200 K": 13.2, "298 K": 18.8, "600 K": 31.7, "1000 K": 43.1}, "isochoric_heat_capacity_J_per_K_mol_atoms": {"50 K": 3.9, "100 K": 7.3, "200 K": 12.3, "298 K": 15.7, "600 K": 21.0, "1000 K": 23.3}, "isochoric_specific_heat_at_298_K_J_per_g_K": 0.575, "mean_on_site_force_constant_N_per_m": {"Ba": 106, "P": 1037, "O": 400}, "rms_displacement_along_one_axis_at_298_K_Å": null, "rms_displacement_along_one_axis_at_0_K_Å": null, "rms_displacement_by_axis_at_298_K_Å": null}, "ground_state": {"method": "r²SCAN", "program": "dft", "energy_above_hull_meV_per_atom": 5, "magnetic_order": "none"}, "notes_on_the_results": {"notes": ["The zone's boundary is listed only where a wave doubles the cell. The softest mode there has 77% of its kinetic energy on O, 12% on P and 10% on Ba. O moves furthest.", "A mode at Γ or on the zone's boundary is too soft, beside the calculation's noise, to be sure of its frequency or that it's real, so the displacements are unsettled and may be far off, and the sums at 50 to 200 K are less sure than the rest.", "The remaining notes are on the crystal's structure and ground state.", "Learned potentials relaxed some other structures of this formula and put them higher, and DFT didn't calculate them, so one may still be lower."]}, "run_times": {"this_property": ["r²SCAN single point, 433 runs: from 11 s (64 atoms, 16 k-points) to 54 s (128 atoms, 8 k-points) on 16 vCPUs (AMD EPYC), summing to 3.5 h.", "r²SCAN DFPT permittivity and Born charges with their ground state (64 atoms, 8 k-points, further k-points of its own for the field's response): 35 s on 16 vCPUs (AMD EPYC).", "phonopy, phonon spectrum and thermal properties from given force constants (64 atoms): 58 s on 4 vCPUs (Intel Xeon).", "phonopy, phonon density of states from given force constants (64 atoms): 5 s on 4 vCPUs (Intel Xeon).", "phonopy, phonon dispersion from given force constants (64 atoms): 5 s on 4 vCPUs (Intel Xeon).", "Together these used 56 vCPU-hours."]}}